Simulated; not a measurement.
{"formula": "GaAlN2", "space_group": "I-42d", "property": "Seebeck coefficient against doping and temperature", "of": {"carriers": "electrons"}, "method": {"name": "Boltzmann equation at a constant relaxation time, on HSE06's bands with spin–orbit coupling, as our own script fitted them to its levels and r²SCAN's", "program": "The DFT code and BoltzTraP2 26.3.1"}, "notes": ["BoltzTraP2 interpolated the bands from 262 k-points that symmetry leaves distinct, and misses further points near the edges by about 2 meV.", "Each mass is that of one parabolic band with as many electrons and the same conductivity or Seebeck coefficient.", "The values without an axis are for grains of all orientations side by side.", "While one sign of carrier conducts, the coefficient depends on how the relaxation time changes with energy, and not on its length. The second set of values has scattering in proportion to the density of states, which in doped crystals missed measurements by more, nearly always falling short, and sometimes had the wrong sign.", "Doping only moves the Fermi level in the static crystal's bands, which is crude at 10²¹ per cm³. Phonon drag and polarons are left out, and whether the crystal can be so doped or so heated isn't calculated.", "The remaining notes are on the crystal's structure and ground state.", "The gap in r²SCAN is typically 20 to 30% too narrow, by our tests."], "caution": "Some of these results are doubtful; see the notes after them.", "values": {"net_doping_per_cm3": [1e+18, 1e+19, 1e+20, 1e+21], "seebeck_coefficient_microvolt_per_K": {"300 K": [-323, -144, -43, null], "600 K": [-416, -226, -96, null], "900 K": [-487, -294, -150, null]}, "seebeck_coefficient_with_scattering_by_density_of_states_microvolt_per_K": {"300 K": [-273, -106, -6, null], "600 K": [-361, -173, -24, null], "900 K": [-411, -218, -52, null]}, "seebeck_coefficient_by_axis_microvolt_per_K": {"a": {"300 K": [-323, -144, -44, null], "600 K": [-417, -226, -97, null], "900 K": [-488, -295, -151, null]}, "c": {"300 K": [-323, -144, -42, null], "600 K": [-416, -225, -94, null], "900 K": [-485, -292, -147, null]}}, "conductivity_over_relaxation_time_1e18_per_ohm_m_s": {"300 K": [0.1, 1.0, 9.2, null], "600 K": [0.1, 0.99, 9.0, null], "900 K": [0.095, 0.94, 8.7, null]}, "conductivity_over_relaxation_time_by_axis_1e18_per_ohm_m_s": {"a": {"300 K": [0.1, 1.0, 9.2, null], "600 K": [0.1, 0.99, 9.0, null], "900 K": [0.096, 0.95, 8.8, null]}, "c": {"300 K": [0.1, 1.0, 9.1, null], "600 K": [0.1, 0.99, 8.8, null], "900 K": [0.095, 0.94, 8.5, null]}}, "fermi_level_above_the_conduction_band_bottom_eV": {"300 K": [-0.03, 0.05, 0.27, null], "600 K": [-0.12, 0.02, 0.25, null], "900 K": [-0.23, -0.04, 0.22, null]}, "conductivity_mass_in_electron_masses": {"300 K": [0.27, 0.28, 0.31, null], "600 K": [0.28, 0.29, 0.31, null], "900 K": [0.3, 0.3, 0.33, null]}, "seebeck_mass_in_electron_masses": {"300 K": [0.26, 0.27, 0.31, null], "600 K": [0.27, 0.28, 0.37, null], "900 K": [0.32, 0.32, 0.44, null]}, "highest_power_factor_over_relaxation_time_1e10_W_per_m_K2_s": {"300 K": 5.5, "600 K": 19, "900 K": 39}, "doping_at_that_power_factor_per_cm3": {"300 K": 4e+20, "600 K": 5e+20, "900 K": 5e+20}, "seebeck_coefficient_at_that_power_factor_microvolt_per_K": {"300 K": -40, "600 K": -74, "900 K": -100}, "with_a_coefficient_of_at_least_100_microvolt_per_K": {"highest_power_factor_over_relaxation_time_1e10_W_per_m_K2_s": {"300 K": 2.1, "600 K": 7.6}, "doping_at_that_power_factor_per_cm3": {"300 K": 1e+19, "600 K": 8e+19}, "seebeck_coefficient_at_that_power_factor_microvolt_per_K": {"300 K": -131, "600 K": -101}}, "gap_of_these_bands_eV": 4.23}, "structure": {"cell": {"a": 4.432, "c": 8.871}, "sites": [["Ga", "4a", 0, 0, 0], ["Al", "4b", 0, 0, 0.5], ["N", "8d", 0.2626, 0.25, 0.125]], "relaxed_in": "r²SCAN", "starting_structure": "a calculated one from the Alexandria database"}, "ground_state": {"method": "r²SCAN", "program": "dft", "energy_above_hull_meV_per_atom": 14, "magnetic_order": "none"}, "notes_on_the_results": {"notes": ["The bands are r²SCAN's, corrected by a fit to HSE06's own levels at 60 k-points. Near the edges the fit misses a point that is left out of it by about 1 meV, on average.", "The bands have a gap of 4.23 eV, against a gap of 3.43 eV in r²SCAN with spin–orbit coupling.", "Within 0.3 eV of their bottom, the conduction bands have minima at Γ (one valley).", "A null Seebeck coefficient at one doping is where the Fermi level would lie over 0.5 eV beyond the gap, which wasn't calculated.", "The highest power factor is sought among the dopings of 10¹⁷ to 10²¹ per cm³ that give the coefficient the carriers' own sign, and leave the Fermi level within 0.5 eV of the gap. At 300, 600 and 900 K it is still rising at one of those limits. At 300 and 600 K its coefficient is under 100 μV/K in size, so the carriers' own conduction of heat would leave a poor thermoelectric.", "The remaining notes are on the crystal's structure and ground state.", "Another structure of this formula, one from the Materials Project in space group P3m1, lies 6 meV per atom below the crystal."], "on_the_method": {"known_error": "In our only tests with gaps over 1 eV in r²SCAN, on three oxides and TiCoSb, whose gaps reach 2.2 eV, it fell short of all 14 measured coefficients, typically by a third."}}, "run_times": {"this_property": ["r²SCAN+SOC single point with band energies, 3 runs (8 atoms, 5×5×5 k-mesh): from 11 s (bands at 50 k-points) to 14 s (bands at 141 k-points) on 16 vCPUs (AMD EPYC), summing to 37 s.", "r²SCAN+SOC single point with band energies, 3 runs (8 atoms, 5×5×5 k-mesh): from 6 s (bands at 5 k-points) to 10 s (bands at 12 k-points) on 4 vCPUs (AMD EPYC), summing to 23 s.", "Gaussian-process model of a hybrid's correction to the bands, 3 runs: 1 to 2 s each on 4 vCPUs (Intel Xeon), summing to 5 s.", "HSE06+SOC single point with band energies, 2 runs (8 atoms, 75 k-points, light settings): 59 s (bands at 20 k-points) and 68 s (bands at 28 k-points) on 16 vCPUs (AMD EPYC).", "BoltzTraP2, band interpolation and Boltzmann transport (8 atoms, 16 bands, 262 irreducible k-points): 22 s on 4 vCPUs (Intel Xeon).", "BoltzTraP2, band interpolation and search for valleys (8 atoms, 16 bands, 262 irreducible k-points): 24 s on 4 vCPUs (Intel Xeon).", "Together these used 49 vCPU-minutes."]}}